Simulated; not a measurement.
{"material": "amorphous H₃₇Si₃₇N₂₆ at 2.243 g/cm³", "family": "covalent amorphous films", "design": {"base": "Si", "second": "H", "second_percent": 37, "third": "N", "third_percent": 26, "fourth": null, "fourth_percent": 0, "packing": 93}, "nominal_atomic_percent": {"H": 37.0, "N": 26.0, "Si": 37.0}, "method": "One cell of this glass, which learned potentials quenched from the melt and DFT then relaxed. One cell's values scatter about the glass's. Springs hindered gas molecules from forming while it was hot, and where there is Si they also hinder any O from bonding to C or H. The density is an input. So fast a quench leaves far more dangling bonds than a real film has, and the composition may really crystallise or unmix. VASP then calculated the cells in r²SCAN+rVV10 at one k-point, without spin. A cell counts as relaxed if no force is over 0.15 eV/Å. A learned potential proposes how the ions follow a strain or a field, and directions in which it slides are pinned. That can leave one cell's modulus a fifth too high. The moduli are Voigt's averages, an upper bound. Neighbours are counted within 0.4 Å of the sum of their covalent radii but not across four-membered rings, and their means are over the atoms other than hydrogen. The mean bond length averages each kind of bond's median, and leaves out bonds to hydrogen. The formation energy is from the elements' crystals and molecules, whose runs had their own cutoff and k-meshes, with no correction. The electrons' responses are plain r²SCAN's. The spectrum is of independent electrons on a finer mesh, with the empty bands raised by HSE06's shift. The index is at 633 nm, from ε∞ in a finite field, with that spectrum's dispersion. A defect's absorption can pull a cell's index below √ε∞.", "check_against_measurements": {"summary": "Against measurements on deposited films, at their measured densities, this method's mean error, and its root-mean-square error in a change, were: Young's modulus 15% high and 31% (9 cases, and 4 with no value); index 31% high and 76% (10 cases, and 7 with no value); dielectric constant κ 4% low and 23% (13 cases, and 1 with no value). Over amorphous materials of all sorts, they were 1% high and 2% for 50 bond lengths, and 1% high and 13% for 53 coordination numbers. The index did no better than predicting no change. No formation energy or thermal conductivity was compared.", "properties": {"Young's modulus": {"bar": "missed, with an error in a change of 31%, against a bar of 22% and 143% for predicting no change", "least_change_taken_as_resolved": "37%"}, "dielectric constant κ": {"bar": "missed, with an error in a change of 23%, against a bar of 15% and 40% for predicting no change", "least_change_taken_as_resolved": "27%"}, "mean bond length": {"bar": "missed, with an error in a change of 2.7% among films, against a bar of 2% and 22% for predicting no change", "least_change_taken_as_resolved": "4%"}, "mean coordination number": {"bar": "missed, with an error in a change of 13% (15% among films), against a bar of 10% and 69% for predicting no change", "least_change_taken_as_resolved": "17%"}}, "failed": {"refractive index": "an error in a change of 76%, against a bar of 3.5% and 18% for predicting no change"}}, "atoms_in_the_cell": {"H": 49, "N": 35, "Si": 49}, "density_g_per_cm3": 2.243, "youngs_modulus_gpa": 98.672, "mean_coordination": 3.583, "mean_bond_length_angstrom": 1.831, "formation_energy_ev_per_atom": -0.481, "pressure_gpa": 3.086, "bulk_modulus_gpa": 74.358, "shear_modulus_gpa": 38.579, "failures": [], "structure_from_the_learned_potential": {"cubic_cell_side_angstrom": 11.235, "positions_angstrom": {"H": [[1.731, 3.014, 4.25], [1.89, 9.574, 9.062], [3.414, 3.194, 0.438], [2.665, 2.209, 9.902], [0.595, 0.5, 0.111], [9.461, 8.246, 10.571], [8.847, 2.634, 8.244], [5.279, 6.135, 7.307], [1.255, 7.904, 8.218], [3.17, 9.307, 3.709], [7.041, 5.177, 6.147], [7.337, 6.403, 8.105], [6.401, 6.504, 4.25], [6.216, 7.527, 6.202], [10.972, 1.957, 3.602], [9.135, 3.83, 9.857], [8.374, 5.082, 3.774], [7.703, 0.679, 5.517], [7.14, 2.722, 2.2], [8.407, 6.716, 0.864], [2.733, 7.237, 9.973], [8.93, 2.852, 5.731], [4.533, 8.204, 7.407], [10.04, 0.194, 4.934], [0.457, 3.548, 1.114], [8.837, 1.012, 3.024], [8.849, 1.218, 10.207], [6.822, 5.531, 10.221], [1.442, 1.633, 2.053], [5.526, 1.142, 6.237], [1.996, 0.137, 4.036], [3.525, 7.272, 5.282], [10.099, 10.463, 11.168], [8.304, 6.968, 3.136], [9.57, 3.392, 2.712], [6.657, 5.366, 2.154], [7.501, 8.425, 8.728], [9.272, 2.55, 0.588], [7.368, 0.359, 1.598], [4.759, 5.92, 9.095], [1.753, 8.563, 4.91], [6.82, 2.823, 7.256], [6.832, 3.859, 4.969], [5.041, 8.69, 4.372], [3.147, 10.775, 10.324], [1.412, 8.98, 11.04], [10.096, 9.28, 8.816], [9.881, 7.093, 8.318], [3.721, 1.294, 0.66]], "N": [[7.628, 9.13, 4.201], [6.263, 7.986, 2.072], [8.888, 9.856, 6.564], [10.493, 5.803, 2.317], [1.723, 0.73, 8.137], [3.1, 2.001, 6.143], [10.709, 4.54, 4.792], [2.408, 10.513, 1.57], [10.396, 8.755, 4.431], [9.946, 4.715, 7.354], [3.412, 10.507, 7.093], [5.145, 10.286, 0.795], [10.229, 0.51, 8.116], [6.091, 10.056, 6.267], [4.612, 5.477, 0.37], [0.485, 9.711, 6.833], [5.46, 10.089, 8.959], [1.675, 4.55, 6.366], [5.683, 7.871, 10.592], [0.222, 2.894, 9.072], [7.544, 9.903, 10.878], [1.923, 5.735, 1.319], [4.239, 6.149, 2.92], [6.234, 1.149, 10.564], [0.207, 6.904, 6.211], [1.7, 6.019, 3.987], [11.071, 10.833, 2.573], [7.427, 0.471, 8.133], [3.528, 8.014, 1.104], [8.729, 7.104, 6.008], [0.801, 8.174, 2.204], [4.326, 4.878, 5.269], [0.206, 2.326, 6.348], [4.71, 1.548, 8.341], [9.172, 8.988, 1.853]], "Si": [[0.771, 5.551, 5.334], [8.486, 3.704, 0.093], [5.167, 8.56, 0.862], [10.666, 9.149, 2.766], [4.85, 9.635, 7.392], [9.734, 4.681, 3.403], [4.612, 1.755, 5.28], [6.051, 9.748, 4.565], [10.175, 0.727, 3.583], [1.157, 4.561, 0.268], [3.677, 11.097, 0.414], [3.422, 6.083, 4.411], [7.847, 8.29, 2.708], [3.305, 0.982, 7.489], [2.008, 8.81, 1.138], [5.633, 3.089, 8.099], [7.202, 6.543, 6.632], [8.821, 1.239, 8.745], [0.471, 8.505, 5.58], [1.854, 3.405, 9.637], [10.432, 4.271, 8.944], [9.11, 9.401, 0.163], [1.641, 6.797, 9.072], [0.291, 1.6, 7.911], [5.666, 2.707, 2.495], [6.38, 2.917, 10.403], [5.13, 0.494, 3.443], [5.419, 3.709, 4.567], [6.637, 11.133, 0.427], [4.518, 4.906, 7.031], [1.832, 10.268, 7.782], [11.044, 5.985, 10.279], [9.558, 5.791, 0.796], [5.499, 6.199, 10.319], [3.088, 10.715, 3.291], [10.195, 3.52, 6.075], [0.955, 0.348, 1.531], [2.414, 4.926, 7.91], [10.215, 10.11, 7.608], [3.516, 6.293, 1.381], [0.874, 6.43, 2.509], [8.877, 8.689, 5.298], [5.921, 0.502, 8.987], [9.974, 6.456, 6.995], [6.602, 9.019, 9.709], [4.776, 3.738, 0.589], [5.933, 6.447, 2.863], [7.535, 10.931, 6.606], [1.723, 2.929, 5.716]]}}, "structure_relaxed_by_dft": {"cubic_cell_side_angstrom": 11.235, "positions_angstrom": {"H": [[1.725, 3.022, 4.209], [1.863, 9.609, 9.073], [3.393, 3.205, 0.336], [2.597, 2.192, 9.875], [0.649, 0.589, 0.163], [9.514, 8.267, 10.549], [8.879, 2.617, 8.001], [5.252, 6.105, 7.372], [1.306, 7.917, 8.284], [3.093, 9.048, 3.613], [7.028, 5.16, 6.13], [7.384, 6.346, 8.119], [6.365, 6.614, 4.329], [6.201, 7.499, 6.313], [10.958, 1.947, 3.567], [8.987, 3.852, 9.638], [8.387, 5.018, 3.704], [7.684, 0.69, 5.494], [7.646, 3.622, 1.836], [8.424, 6.756, 0.815], [2.737, 7.085, 10.027], [8.945, 2.857, 5.645], [4.517, 8.187, 7.41], [10.087, 0.188, 4.962], [0.507, 3.493, 1.12], [8.795, 0.975, 3.071], [8.836, 1.438, 10.128], [6.816, 5.479, 10.222], [1.524, 1.602, 2.188], [5.499, 1.129, 6.26], [1.886, 11.07, 4.134], [3.46, 7.221, 5.409], [10.105, 10.51, 11.181], [8.273, 6.954, 3.109], [9.755, 3.361, 2.69], [6.636, 5.398, 2.271], [7.526, 8.345, 8.763], [9.324, 2.534, 0.563], [7.387, 0.338, 1.636], [4.689, 5.866, 9.171], [1.781, 8.584, 4.931], [6.821, 2.826, 7.217], [6.813, 4.136, 4.799], [5.025, 8.678, 4.412], [3.116, 10.78, 10.35], [1.403, 8.959, 10.994], [10.074, 9.273, 8.821], [9.865, 7.105, 8.331], [3.7, 1.309, 0.682]], "N": [[7.628, 9.146, 4.186], [6.246, 8.006, 2.081], [8.883, 9.862, 6.56], [10.489, 5.826, 2.298], [1.734, 0.767, 8.094], [3.141, 2.029, 6.108], [10.718, 4.571, 4.783], [2.404, 10.476, 1.591], [10.399, 8.763, 4.429], [9.954, 4.735, 7.325], [3.423, 10.516, 7.11], [5.139, 10.277, 0.761], [10.239, 0.51, 8.108], [6.091, 10.048, 6.257], [4.657, 5.442, 0.467], [0.482, 9.72, 6.838], [5.5, 10.068, 8.948], [1.69, 4.566, 6.344], [5.688, 7.835, 10.604], [0.173, 2.906, 9.063], [7.549, 9.884, 10.886], [1.936, 5.711, 1.329], [4.216, 6.24, 2.985], [6.259, 1.142, 10.571], [0.212, 6.928, 6.223], [1.679, 6.051, 3.986], [11.061, 10.838, 2.569], [7.439, 0.479, 8.123], [3.518, 7.991, 1.074], [8.729, 7.114, 6.013], [0.788, 8.174, 2.173], [4.321, 4.849, 5.273], [0.221, 2.364, 6.341], [4.728, 1.546, 8.347], [9.178, 8.989, 1.843]], "Si": [[0.764, 5.575, 5.335], [8.36, 3.67, 0.514], [5.155, 8.556, 0.859], [10.669, 9.152, 2.759], [4.858, 9.623, 7.391], [9.775, 4.663, 3.371], [4.668, 1.77, 5.236], [6.027, 9.759, 4.539], [10.157, 0.714, 3.595], [1.154, 4.542, 0.285], [3.672, 11.106, 0.437], [3.397, 6.08, 4.463], [7.845, 8.3, 2.691], [3.331, 1.01, 7.464], [1.999, 8.79, 1.098], [5.673, 3.076, 8.128], [7.227, 6.514, 6.65], [8.83, 1.298, 8.672], [0.483, 8.517, 5.577], [1.794, 3.397, 9.618], [10.259, 4.225, 8.966], [9.132, 9.416, 0.153], [1.633, 6.753, 9.092], [0.288, 1.622, 7.895], [5.66, 2.549, 2.523], [6.42, 2.934, 10.456], [4.98, 0.4, 3.44], [5.438, 3.727, 4.462], [6.646, 11.133, 0.448], [4.535, 4.867, 7.025], [1.832, 10.299, 7.782], [11.026, 5.922, 10.262], [9.553, 5.791, 0.764], [5.494, 6.146, 10.368], [3.023, 10.501, 3.371], [10.189, 3.547, 6.054], [0.992, 0.366, 1.587], [2.419, 4.905, 7.899], [10.205, 10.112, 7.617], [3.527, 6.279, 1.423], [0.866, 6.434, 2.494], [8.867, 8.693, 5.292], [5.939, 0.492, 9.0], [9.982, 6.462, 7.006], [6.614, 8.981, 9.723], [4.763, 3.67, 0.654], [5.916, 6.491, 2.936], [7.527, 10.94, 6.591], [1.74, 2.939, 5.681]]}}, "run_times": ["melt and quenches on learned NEPs in LAMMPS, and an anneal on PET-MAD-S 1.6, 6 runs (133 to 137 atoms): 6,044 to 6,354 s each on 4 vCPUs (AMD EPYC).", "r²SCAN+rVV10 relaxation in VASP, 6 runs (133 to 137 atoms): 239 to 2,173 s each on 16 vCPUs (AMD EPYC, Intel Xeon).", "r²SCAN response to a field in VASP, 4 runs (133 to 137 atoms): 723 to 948 s each on 16 vCPUs (AMD EPYC, Intel Xeon).", "r²SCAN+rVV10 force constants in VASP, 4 runs (133 to 137 atoms): 662 to 788 s each on 16 vCPUs (AMD EPYC, Intel Xeon).", "r²SCAN+rVV10 elastic constants in VASP, 6 runs (133 to 137 atoms): 945 to 2,905 s each on 16 vCPUs (AMD EPYC).", "HSE06 levels in VASP, 4 runs (133 to 137 atoms): 116 to 157 s each on 16 vCPUs (AMD EPYC, Intel Xeon).", "r²SCAN optical spectrum in VASP, 4 runs (133 to 137 atoms): 353 to 537 s each on 16 vCPUs (AMD EPYC, Intel Xeon)."]}